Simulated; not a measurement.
{"material": "amorphous SiO₂/largely crystalline HfO₂ with an oxide layer of 75% Dy and 25% Ti", "family": "dipole layers between amorphous silica and largely crystalline hafnia", "design": {"dopant": "Dy", "codopant": "Ti", "share": 25}, "added_cations_1e14_per_cm2": {"Dy": 5.44, "Ti": 1.81}, "method": "Learned potentials made this structure. NEP89 quenched the two films, and PET-MAD relaxed them, and then, with every mass set to 25 u, melted the middle of the stack at 5000 K, held it at 3200 K for 4.5 ps, cooled it to 1400 K in 9 ps and then to 100 K, and relaxed it. r²SCAN in our DFT code at 500 eV (PAW, Γ point, dipole correction) then relaxed it for up to 12 steps, towards 0.12 eV/Å. Atoms tagged 0 stayed where the potentials put them, and those tagged 2 moved as one body. The undoped stacks' and crystalline oxides' values were calculated beforehand in our DFT code, with the same PAW files. A threshold shift is the vacuum step of a blank, which is the same stack with a layer of HfO₂, less this stack's. The learned potential is poor for open 4f shells, so it melted Y in place of Dy, and only the DFT relaxation tells the two apart. There Dy is trivalent, with its 4f electrons held in the core, so their levels are left out of the gap.", "check_against_measurements": "This method missed its check: for six elements, differences between mean shifts were 0.32 V off, where 0.25 was allowed and predicting no change gives 0.44. That supports a large change's direction, and not its size. The other quantities are unchecked. Measured with Dy alone, in other stacks: about −0.25 V from a 1 nm cap, of which an unknown share reached the interface (Van Elshocht et al., Journal of Vacuum Science and Technology B 27, 209, 2009). Measured with Ti alone, in other stacks: about +0.25 V for 1 nm of its oxide (Maeng et al., Applied Physics Letters 96, 082905, 2010).", "limits": "There is no silicon channel, gate metal or fixed charge, and the layer was put at the interface by hand. The potentials have no explicit long-range electrostatics. PET-MAD's energies favour large dipoles more than r²SCAN's do, so it probably exaggerates differences between layers. The slab's free faces can set its gap. The melt's height is fixed by an assumed volume for each oxide, which the added thickness mostly repeats.", "note": "This is one small glass. Its step scatters from glass to glass by 0.6 to 1.2 V, depending on the layer, so only the mean of many is a prediction. A state's shares are as our DFT code divides it among the atoms, and another division would give other shares.", "caution": "Some of these results are doubtful; see the notes after them.", "zero_of_the_shifts": "The blank only adds HfO₂ to HfO₂, which should shift nothing, yet its vacuum step lies 0.26 ± 0.05 V from that of the stack with no layer, for an unknown cause. So the zero of these shifts is unsure by about that much, and those from the blank were mostly more negative than the measured ones. This layer's mean shift is negative from the blank and positive from the stack with no layer, so the calculation doesn't show which way it moves a threshold.", "threshold_shift_of_all_cells_V": {"mean": -0.188, "standard_error": 0.069, "cells": 127, "mean_from_the_stack_with_no_layer": 0.077}, "r2SCAN": {"vacuum_step_hafnia_less_silica_eV": -0.569, "slab_gap_eV": 3.168, "highest_filled_state_shares": {"Si": 0.0, "O": 0.95, "Hf": 0.03, "Dy": 0.02, "Ti": 0.0}, "lowest_empty_state_shares": {"Si": 0.0, "O": 0.21, "Hf": 0.03, "Dy": 0.02, "Ti": 0.74}, "threshold_shift_V": -1.523, "largest_force_left_eV_per_angstrom": 0.049, "dopants": {"Dy": {"effective_coordination_number": 5.39, "oxygen_bond_angstrom": 2.247, "share_of_its_oxygens_on_Si": 0.34, "share_of_its_oxygens_on_Hf": 0.69}, "Ti": {"effective_coordination_number": 4.68, "oxygen_bond_angstrom": 1.908, "share_of_its_oxygens_on_Si": 0.18, "share_of_its_oxygens_on_Hf": 0.82}}, "Si_O_Si_bridges": 44, "oxygens_on_one_Si": 8, "O_O_bonds": 0}, "structure_from_the_learned_potentials": {"cell_angstrom": [10.5, 10.5, 29.0], "elements": "Si O Si Si Si O O O O Si O O Si O O O O O Si O O Si O O Si Si O Si O Si O O O O Si O O Si O Si O O O Si Si O Si Si Si O Si O O O Si O O O O O O O O Si O O O O O Si O O O Hf Hf Hf Hf Hf Hf O Hf O Hf O O O O O Hf Hf O O O O Hf O O O Hf O O O O O Hf O O O O Hf Hf Hf Hf O O O O O O O O Hf O Hf O O O Hf O O O O Hf O O O O Hf O Hf O O Hf O O Dy O O Ti O Ti Dy Dy O O O O O O Dy Dy Dy O O O", "tags": "111101100011101111100011001001100010010001111001001111000110010000110111121221211111212122211222211112121211212212112211112112211122112222221222111111111111111111111", "positions_angstrom": [[9.312, 8.102, 12.009], [5.497, 7.061, 15.948], [6.333, 7.707, 11.76], [2.352, 7.4, 9.51], [8.864, 7.868, 6.311], [4.101, 1.154, 15.594], [1.61, 6.464, 10.636], [5.533, 2.681, 6.649], [7.373, 4.471, 6.009], [2.384, 2.802, 8.864], [5.023, 8.585, 12.262], [9.278, 3.914, 10.24], [5.311, 4.825, 11.708], [10.433, 10.126, 8.54], [4.726, 10.181, 10.374], [9.158, 1.383, 9.766], [9.13, 8.248, 10.364], [3.405, 1.835, 9.671], [8.004, 7.528, 9.406], [9.747, 3.645, 5.36], [7.304, 3.575, 8.453], [9.928, 2.061, 5.74], [5.932, 6.222, 12.27], [3.025, 10.172, 12.577], [4.35, 5.27, 8.769], [6.373, 3.944, 7.159], [2.772, 8.637, 10.453], [0.784, 9.171, 7.527], [3.167, 4.187, 8.649], [1.098, 6.332, 12.219], [10.297, 2.201, 11.987], [6.188, 0.344, 5.63], [8.029, 0.079, 7.475], [1.421, 7.861, 8.213], [2.615, 4.09, 13.34], [2.064, 2.247, 7.401], [4.922, 0.519, 7.982], [6.349, 2.065, 11.737], [10.311, 8.581, 6.39], [8.949, 4.845, 6.141], [3.718, 6.763, 8.848], [1.76, 7.238, 13.438], [9.996, 6.636, 12.235], [8.502, 4.544, 8.995], [4.793, 1.015, 9.519], [1.906, 10.106, 6.844], [2.13, 1.106, 6.268], [10.095, 2.55, 10.406], [5.07, 1.144, 6.482], [5.334, 5.141, 7.5], [8.972, 2.183, 13.09], [6.383, 3.679, 11.961], [6.042, 1.834, 10.133], [7.974, 5.932, 9.582], [7.746, 10.481, 5.87], [3.649, 1.097, 5.684], [9.071, 6.394, 5.636], [5.145, 5.0, 10.124], [7.825, 1.522, 12.146], [9.815, 1.931, 7.369], [0.899, 1.515, 5.269], [10.265, 9.118, 12.839], [9.45, 4.824, 7.698], [9.256, 0.728, 8.308], [8.181, 7.773, 7.796], [7.981, 8.925, 5.43], [2.413, 2.538, 13.686], [5.267, 1.394, 12.659], [8.751, 1.072, 5.152], [3.802, 9.413, 11.414], [6.596, 7.936, 10.167], [1.047, 2.779, 9.76], [1.732, 0.767, 20.032], [7.058, 9.097, 23.418], [2.778, 10.452, 16.559], [8.808, 6.513, 22.32], [5.305, 1.261, 22.317], [3.633, 4.87, 19.618], [5.306, 6.51, 22.321], [5.286, 3.757, 19.717], [8.851, 2.109, 18.378], [6.986, 5.888, 18.157], [6.906, 4.824, 19.833], [8.294, 6.188, 15.643], [1.805, 10.392, 23.788], [8.547, 8.989, 19.767], [0.061, 5.104, 21.84], [1.967, 6.333, 20.107], [0.057, 9.1, 23.419], [1.806, 6.511, 22.324], [0.053, 10.354, 21.835], [1.984, 3.71, 20.02], [3.658, 6.375, 17.897], [3.554, 10.349, 21.833], [0.057, 3.848, 23.421], [7.058, 2.374, 22.029], [1.804, 2.698, 23.845], [1.826, 1.863, 16.703], [7.312, 7.847, 15.49], [10.003, 0.426, 17.893], [0.226, 2.914, 18.576], [8.808, 7.949, 23.846], [3.734, 9.082, 15.411], [5.306, 10.39, 23.79], [5.525, 7.269, 18.096], [0.058, 7.63, 22.029], [8.777, 1.029, 20.221], [8.546, 3.557, 13.711], [8.804, 10.39, 23.794], [3.695, 10.275, 19.697], [8.808, 1.262, 22.319], [3.557, 9.097, 23.418], [10.292, 10.123, 19.696], [1.806, 7.951, 23.848], [9.411, 8.643, 15.534], [0.323, 8.413, 18.864], [7.058, 10.347, 21.834], [3.556, 7.624, 22.032], [5.324, 0.862, 20.268], [8.863, 6.133, 20.229], [5.277, 6.336, 20.095], [6.96, 10.227, 19.628], [0.056, 2.382, 22.026], [0.068, 4.63, 19.746], [2.917, 4.73, 14.829], [7.058, 7.624, 22.03], [8.804, 5.14, 23.791], [1.754, 7.223, 18.252], [7.325, 0.74, 18.004], [8.484, 2.558, 16.502], [5.307, 2.698, 23.843], [3.553, 5.097, 21.838], [3.645, 3.1, 15.96], [7.247, 8.382, 17.392], [7.054, 5.098, 21.835], [3.556, 2.375, 22.03], [5.304, 5.139, 23.793], [3.555, 3.846, 23.421], [8.808, 2.698, 23.847], [1.804, 1.263, 22.315], [5.433, 3.733, 15.774], [5.307, 7.949, 23.844], [7.057, 3.846, 23.419], [1.806, 5.141, 23.8], [3.553, 1.052, 18.234], [8.939, 7.248, 18.372], [6.962, 9.807, 14.892], [9.614, 1.135, 14.138], [2.033, 2.335, 18.511], [7.723, 8.064, 12.58], [0.513, 8.403, 14.76], [3.4, 6.929, 15.231], [8.635, 0.303, 15.954], [8.576, 3.73, 19.549], [3.902, 4.51, 12.418], [5.331, 8.988, 19.219], [0.209, 5.816, 18.16], [3.203, 3.722, 17.856], [1.228, 10.039, 15.107], [1.194, 0.756, 13.235], [7.533, 4.191, 15.478], [5.014, 10.39, 14.112], [2.794, 9.089, 18.194], [1.343, 4.776, 12.61], [1.453, 7.481, 16.14]]}, "structure_after_r2SCAN": {"cell_angstrom": [10.5, 10.5, 29.0], "elements": "Si O Si Si Si O O O O Si O O Si O O O O O Si O O Si O O Si Si O Si O Si O O O O Si O O Si O Si O O O Si Si O Si Si Si O Si O O O Si O O O O O O O O Si O O O O O Si O O O Hf Hf Hf Hf Hf Hf O Hf O Hf O O O O O Hf Hf O O O O Hf O O O Hf O O O O O Hf O O O O Hf Hf Hf Hf O O O O O O O O Hf O Hf O O O Hf O O O O Hf O O O O Hf O Hf O O Hf O O Dy O O Ti O Ti Dy Dy O O O O O O Dy Dy Dy O O O", "tags": "111101100011101111100011001001100010010001111001001111000110010000110111121221211111212122211222211112121211212212112211112112211122112222221222111111111111111111111", "positions_angstrom": [[9.282, 8.017, 11.914], [5.558, 6.642, 15.593], [6.29, 7.606, 11.695], [2.319, 7.335, 9.476], [8.864, 7.868, 6.311], [4.024, 0.874, 15.388], [1.538, 6.313, 10.478], [5.533, 2.681, 6.649], [7.373, 4.471, 6.009], [2.384, 2.802, 8.864], [4.989, 8.495, 12.169], [9.286, 3.905, 10.238], [5.256, 4.748, 11.68], [10.433, 10.126, 8.54], [4.622, 10.1, 10.292], [9.138, 1.383, 9.758], [9.082, 8.247, 10.297], [3.406, 1.838, 9.673], [7.964, 7.499, 9.374], [9.747, 3.645, 5.36], [7.304, 3.575, 8.453], [9.928, 2.061, 5.74], [5.866, 6.147, 12.253], [3.0, 10.078, 12.54], [4.35, 5.27, 8.769], [6.373, 3.944, 7.159], [2.68, 8.527, 10.484], [0.784, 9.171, 7.527], [3.167, 4.187, 8.649], [1.025, 6.163, 12.046], [10.284, 2.155, 11.969], [6.188, 0.344, 5.63], [8.029, 0.079, 7.475], [1.421, 7.861, 8.213], [2.502, 3.952, 13.172], [2.064, 2.247, 7.401], [4.922, 0.519, 7.982], [6.325, 1.987, 11.737], [10.311, 8.581, 6.39], [8.949, 4.845, 6.141], [3.718, 6.763, 8.848], [1.742, 7.049, 13.226], [9.935, 6.533, 12.1], [8.508, 4.53, 8.995], [4.769, 0.977, 9.521], [1.906, 10.106, 6.844], [2.13, 1.106, 6.268], [10.093, 2.536, 10.404], [5.07, 1.144, 6.482], [5.334, 5.141, 7.5], [8.965, 2.141, 13.074], [6.3, 3.596, 11.98], [6.043, 1.75, 10.128], [7.967, 5.912, 9.579], [7.746, 10.481, 5.87], [3.649, 1.097, 5.684], [9.071, 6.394, 5.636], [5.171, 4.959, 10.095], [7.811, 1.481, 12.133], [9.815, 1.931, 7.369], [0.899, 1.515, 5.269], [10.254, 9.023, 12.701], [9.45, 4.824, 7.698], [9.256, 0.728, 8.308], [8.181, 7.773, 7.796], [7.981, 8.925, 5.43], [2.406, 2.384, 13.493], [5.242, 1.258, 12.603], [8.751, 1.072, 5.152], [3.747, 9.327, 11.366], [6.538, 7.872, 10.11], [1.039, 2.761, 9.741], [1.685, 0.348, 19.743], [7.033, 8.629, 23.092], [2.746, 10.116, 16.339], [8.783, 6.045, 21.993], [5.28, 0.793, 21.99], [3.609, 4.433, 19.311], [5.28, 6.042, 21.994], [5.256, 3.323, 19.406], [8.827, 1.715, 18.15], [6.937, 5.362, 17.768], [6.883, 4.378, 19.508], [8.408, 5.985, 15.619], [1.779, 9.924, 23.461], [8.532, 8.537, 19.421], [0.036, 4.636, 21.513], [1.952, 5.898, 19.781], [0.032, 8.632, 23.092], [1.78, 6.043, 21.997], [0.028, 9.886, 21.508], [1.962, 3.277, 19.734], [3.639, 6.038, 17.49], [3.529, 9.881, 21.506], [0.032, 3.38, 23.094], [7.032, 1.906, 21.702], [1.779, 2.23, 23.518], [1.771, 1.515, 16.432], [7.322, 7.549, 15.222], [10.012, 0.063, 17.61], [0.181, 2.556, 18.273], [8.782, 7.481, 23.519], [3.767, 8.78, 15.217], [5.28, 9.922, 23.463], [5.516, 6.83, 17.788], [0.032, 7.162, 21.702], [8.738, 0.564, 19.911], [8.527, 3.502, 13.71], [8.779, 9.922, 23.467], [3.678, 9.86, 19.405], [8.782, 0.794, 21.992], [3.532, 8.629, 23.091], [10.262, 9.678, 19.381], [1.781, 7.483, 23.521], [9.388, 8.381, 15.302], [0.28, 7.991, 18.508], [7.033, 9.879, 21.507], [3.53, 7.156, 21.705], [5.322, 0.412, 19.938], [8.838, 5.703, 19.861], [5.269, 5.898, 19.746], [6.937, 9.746, 19.286], [0.031, 1.914, 21.699], [0.033, 4.243, 19.43], [2.73, 4.536, 14.677], [7.032, 7.156, 21.703], [8.778, 4.672, 23.464], [1.728, 6.819, 17.95], [7.334, 0.299, 17.69], [8.318, 2.289, 16.346], [5.281, 2.23, 23.516], [3.527, 4.629, 21.511], [3.526, 2.814, 15.656], [7.163, 7.991, 17.145], [7.029, 4.63, 21.508], [3.53, 1.907, 21.703], [5.279, 4.671, 23.466], [3.53, 3.378, 23.094], [8.783, 2.23, 23.52], [1.778, 0.795, 21.988], [5.297, 3.477, 15.445], [5.282, 7.481, 23.517], [7.031, 3.378, 23.092], [1.781, 4.673, 23.473], [3.503, 0.693, 17.99], [8.928, 6.808, 17.963], [6.949, 9.521, 14.725], [9.602, 1.036, 14.064], [1.981, 1.95, 18.254], [7.7, 7.919, 12.505], [0.511, 8.139, 14.571], [3.427, 6.64, 15.016], [8.605, 0.011, 15.742], [8.556, 3.282, 19.358], [3.798, 4.479, 12.304], [5.27, 8.541, 18.913], [0.221, 5.395, 17.826], [3.144, 3.365, 17.571], [1.209, 9.772, 14.928], [1.136, 0.596, 13.169], [7.409, 4.032, 15.486], [5.031, 10.166, 13.989], [2.74, 8.712, 17.933], [1.226, 4.592, 12.408], [1.43, 7.187, 15.881]]}, "notes_on_the_results": {"known_limit": "Where our DFT code holds a lanthanide's 4f shell in the core, it uses pslibrary's PAW files with an added f projector. That projector was set by agreement with VASP, so a repeat in VASP isn't wholly independent. "}, "run_times": ["melt and quench of 2 cells with the learned potential PET-MAD, 64 runs (165 atoms): 1,990 to 5,839 s each on 4 vCPUs (AMD EPYC, Intel Xeon).", "r²SCAN relaxation in our DFT code, 128 runs (165 atoms): 114 to 1,464 s each on 16 vCPUs (AMD EPYC, Intel Xeon).", "HSE06 single point in our DFT code, 4 runs (165 atoms): 517 to 882 s each on 16 vCPUs (AMD EPYC)."]}